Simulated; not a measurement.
{"formula": "Zr2NiPdSn2", "space_group": "Pm", "property": "Bader charges", "method": {"name": "r²SCAN, with Bader's analysis of the density", "program": "our DFT code", "known_error": "In our tests on over 100 crystals, our DFT code's and VASP's mean charges of an element differed by 0.01 e in the median, and by about 0.3 e at most, in perchlorates, where our DFT code's match a calculation with all the electrons."}, "notes": ["Sites are numbered by element in the order of the structure's list, and are given only where an element's atoms differ by 0.05 e or more.", "A Bader charge is not an oxidation state: in a salt it's usually smaller, and in an alloy it also counts how the atoms share the space.", "Our own script averages the atoms' charges, and gives any maximum of the density on a bond between two like atoms of a non-metal or metalloid to those atoms.", "The values leave out spin–orbit coupling.", "The remaining notes are on the crystal's structure and ground state.", "In an intermetallic compound, boride, carbide or silicide of a transition metal, the gap in r²SCAN can be too wide as well as too narrow."], "values": {"mean_charges_e": {"Zr": 1.61, "Ni": -1.12, "Pd": -1.46, "Sn": -0.32}, "charges_of_unlike_sites_e": {"Zr1": 1.61, "Zr2": 1.64, "Zr3": 1.58, "Zr4": 1.61, "Zr5": 1.59, "Zr6": 1.61, "Zr7": 1.67, "Zr8": 1.58, "Sn1": -0.45, "Sn2": -0.32, "Sn3": -0.26, "Sn4": -0.25, "Sn5": -0.34, "Sn6": -0.24, "Sn7": -0.39, "Sn8": -0.32}, "mean_basin_volumes_Å3": {"Zr": 15.3, "Ni": 17.8, "Pd": 22.8, "Sn": 25.1}}, "structure": {"cell": {"a": 7.651, "b": 4.408, "c": 14.629, "beta": 99.86}, "sites": [["Zr", "1a", 0, 0, 0], ["Zr", "1a", 0.2418, 0, 0.7486], ["Zr", "1a", 0.4896, 0, 0.4895], ["Zr", "1a", 0.7511, 0, 0.2488], ["Zr", "1b", 0.2361, 0.5, 0.2468], ["Zr", "1b", 0.4826, 0.5, 0.9946], ["Zr", "1b", 0.7398, 0.5, 0.7447], ["Zr", "1b", 0.9898, 0.5, 0.4891], ["Ni", "1a", 0.0559, 0, 0.1852], ["Ni", "1a", 0.3019, 0, 0.9342], ["Ni", "1a", 0.8049, 0, 0.43], ["Ni", "1b", 0.3021, 0.5, 0.4294], ["Pd", "1a", 0.5522, 0, 0.6812], ["Pd", "1b", 0.0531, 0.5, 0.682], ["Pd", "1b", 0.5551, 0.5, 0.1842], ["Pd", "1b", 0.8046, 0.5, 0.9346], ["Sn", "1a", 0.1186, 0, 0.3701], ["Sn", "1a", 0.3619, 0, 0.1207], ["Sn", "1a", 0.6102, 0, 0.8729], ["Sn", "1a", 0.8644, 0, 0.6132], ["Sn", "1b", 0.1211, 0.5, 0.8729], ["Sn", "1b", 0.3623, 0.5, 0.6129], ["Sn", "1b", 0.6169, 0.5, 0.3729], ["Sn", "1b", 0.8735, 0.5, 0.1239]], "relaxed_in": "r²SCAN", "starting_structure": "a calculated one from the Open Quantum Materials Database"}, "ground_state": {"method": "r²SCAN", "program": "our DFT code", "energy_above_hull_meV_per_atom": 11, "magnetic_order": "none"}, "run_times": {"this_property": ["Our DFT code, r²SCAN single point with Bader charges (24 atoms, 84 k-points): 54 s on 16 vCPUs (AMD EPYC)."]}}